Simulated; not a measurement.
{"formula": "Tl2PtCl6", "space_group": "Fm-3m", "property": "large polarons", "method": {"name": "r²SCAN+rVV10, by Fröhlich's model and Feynman's solution of it, from the band masses, the Born charges and the vibrations at Γ, with the response to a field in r²SCAN", "program": "dft", "known_error": "In our tests on six simple semiconductors and halides, the electrons' coupling lay within 20% of the value that follows from measurements in five (listed by Devreese, arXiv:cond-mat/0004497) and was half of it in CuCl (whose measured phonon we took from memory), and holes, edges of d or f bands and compounds of Pb, Bi or Po weren't tested."}, "notes": ["Spin–orbit coupling is left out. Where an edge is made of the levels of Tl or Pt, other than s levels, it can change that carrier's mass severalfold, and the other values change with the mass.", "Masses are in electron masses, at the polar phonons' energy from each band edge, and α is the Fröhlich coupling. The model leaves out short-range forces, which can trap a carrier whatever its α.", "Here k is in the reciprocal vectors of the cell that is given.", "The remaining notes are on the crystal's structure and ground state.", "In our tests on compounds of Rh, Ir, Pd, Pt or Au with oxygen or a halogen, the gap in r²SCAN+rVV10 was typically 30 to 50% narrower than HSE06's, which may itself be too wide."], "caution": "Some of these results are doubtful; see the notes after them.", "values": {"electron_frohlich_coupling": null, "electron_polaron_binding_meV": null, "electron_polaron_mass_m_e": null, "hole_frohlich_coupling": null, "hole_polaron_binding_meV": null, "hole_polaron_mass_m_e": null, "mean_longitudinal_polar_phonon_meV": null}, "structure": {"cell": {"a": 9.694}, "sites": [["Tl", "8c", 0.25, 0.25, 0.25], ["Pt", "4a", 0, 0, 0], ["Cl", "24e", 0.2399, 0, 0]], "relaxed_in": "r²SCAN+rVV10", "starting_structure": "a measured one from the Crystallography Open Database"}, "ground_state": {"method": "r²SCAN+rVV10", "program": "dft", "energy_above_hull_meV_per_atom": 0, "magnetic_order": "none"}, "notes_on_the_results": {"notes": ["A polar vibration is so soft that the coupling depends on small errors in the forces. The lowest polar one lies at 43 cm⁻¹, and its kinetic energy is 50% Tl, 26% Pt and 24% Cl. Adding (2.5 meV)² to the square of each vibration's energy changes the coupling by more than our limit of 8%.", "ε∞ is 4.28 and ε₀ is 12.7, and 1/ε∞ − 1/ε₀, as a mean over directions, is 0.155. The longitudinal polar modes that screen most lie between 9 and 23 meV. Of all this, only ε∞ counts as a value.", "Electrons, at X: the conductivity mass is 0.60, and α uses ⟨√m⟩² = 0.60. Summed over the polar modes, α is 4.46, and with a mean phonon of 11 meV the length √(ħ/2mω) is 24.5 Å. The polaron is bound by 50.0 meV, and its mass is 1.8. None of these numbers for the electrons counts as a value, since they rest on that soft vibration.", "Holes, at a point near k = (0.71, 0.54, 0.25): the conductivity mass is 1.3, and α uses ⟨√m⟩² = 2.7. Summed over the polar modes, α is 9.36, and with a mean phonon of 11 meV the length √(ħ/2mω) is 11.7 Å. The polaron is bound by 128 meV, and its mass is 1200. With the band's anisotropy, the coupling is taken to add to the polaron's mass as α = 15.43 would in a round band. By direction and band, the masses run from about 0.50 to 19 or more, so one mass stands for them only roughly. The polaron's binding and mass are unsure, since so strongly coupled a carrier may well trap itself and hop, which a large polaron's model doesn't describe. None of these numbers for the holes counts as a value, since they rest on that soft vibration."]}, "run_times": {"this_property": ["r²SCAN+rVV10 finite-difference Γ-point phonons with their ground state (9 atoms, 4×4×4 k-mesh): 17 s on 16 vCPUs (AMD EPYC).", "r²SCAN DFPT permittivity and Born charges with their ground state (9 atoms, 4×4×4 k-mesh, further k-points of its own for the field's response): 31 s on 4 vCPUs (AMD EPYC).", "r²SCAN+rVV10 single point with band energies, 2 runs (9 atoms, 4×4×4 k-mesh): 6 s (bands at 1 k-point) and 12 s (bands at 56 k-points) on 4 vCPUs (AMD EPYC).", "r²SCAN+rVV10 single point with band energies (9 atoms, 4×4×4 k-mesh, bands at 393 k-points): 12 s on 16 vCPUs (AMD EPYC).", "Together these used 11 vCPU-minutes."]}}